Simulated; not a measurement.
{"formula": "Sc4Ru2In5", "space_group": "P2/m", "property": "optical response and colour of a metal", "method": {"name": "r²SCAN", "program": "dft", "known_error": "In our tests on 21 metals, its reflectance near 633 nm missed the measured one by 4 percentage points in the median, but by 19 to 28 in copper, TiN and AuAl₂, and in an earlier test by 38 in VN."}, "notes": ["The spectrum is that of independent particles, without local fields or spin–orbit coupling. The free electrons' damping isn't calculated, but taken as 0.1 eV. The transitions between bands are smeared by 0.1 eV, and their lifetimes, which would smooth peaks and dips, are left out.", "A reflectance is a flat surface's at normal incidence, and the colour is that of its mirror reflection in daylight. They and ε are means over polarisations. The film is free-standing and has that mean ε, and the sunlight is AM1.5G. The sphere is far smaller than the wavelength, and a value for a range is a mean over photon energy.", "The lowest plasmon is taken as the first energy at which ε₁ rises through zero with an ε₂ under 2, or under 5 if that zero is sharp. The strongest peak of energy loss can lie far higher. Over 8 eV ε₁ often grazes zero, so the plasmon can be many eV wide, and another zero could have counted. Its energy hasn't been tested against measurement."], "values": {"unscreened_plasma_energy_of_free_electrons_eV": 3.98, "least_unscreened_plasma_energy_over_polarisations_eV": 3.36, "polarisation_of_plasmon_and_onset": "in the direction in which the crystal conducts best", "lowest_plasmon_eV": 12.39, "interband_onset_eV": null, "reflectance_percent": {"450 nm": 51, "550 nm": 54, "633 nm": 57, "650 nm": 58}, "permittivity_at_633_nm": {"ε1": -4.3, "ε2": 17}, "interband_ε2": {"0.5 eV": 98, "0.75 eV": 55, "1 eV": 36, "1.25 eV": 25, "1.5 eV": 24, "2 eV": 17, "3 eV": 13, "5 eV": 7.7}, "plasmonic_quality_−ε1/ε2_at_633_nm": 0.25, "colour_CIELAB": {"L*": 79, "a*": 1, "b*": 3, "C*": 3}, "sunlight_absorbed_by_an_opaque_piece_percent": 37, "daylight_through_a_10_nm_film_percent": 26, "width_of_hyperbolic_range_eV": 0.0, "absorption_of_a_small_sphere_in_water_um2_per_um3": {"400 to 700 nm": 17, "700 to 1350 nm": 5.0}, "mean_interband_ε2_from_800_to_2500_nm": 42}, "structure": {"cell": {"a": 7.574, "b": 3.277, "c": 9.409, "beta": 95.28}, "sites": [["Sc", "2m", 0.2991, 0, 0.5576], ["Sc", "2m", 0.3229, 0, 0.1476], ["Ru", "2n", 0.4168, 0.5, 0.3537], ["In", "1b", 0, 0.5, 0], ["In", "2n", 0.0446, 0.5, 0.333], ["In", "2n", 0.3285, 0.5, 0.8476]], "relaxed_in": "r²SCAN", "starting_structure": "a calculated one from the Open Quantum Materials Database"}, "ground_state": {"method": "r²SCAN", "program": "dft", "energy_above_hull_meV_per_atom": 32, "magnetic_order": "none"}, "notes_on_the_results": {"notes": ["The free electrons' plasma energy is 3.98 eV (4.8 along b, 3.6 at 9° from c and 3.4 nearly perpendicular to the bc plane). The plasmon is given for light polarised in the direction in which the crystal conducts best. With the transitions between bands, the lowest plasmon lies at 12.39 eV, where that polarisation's ε₁ rises through zero and ε₂, with the free electrons' part, is 0.61.", "For light polarised in the direction in which the crystal conducts best, the ε₂ of the transitions between bands is already over 1 at 0.3 eV, the lowest energy that is looked at, so no onset is given. A clear window, in which it stays under 1 just above the plasmon, is looked for only where the plasmon lies under 5 eV.", "At 633 nm, depending on the polarisation, the reflectance runs from 54 to 61%, a contrast of 6 points by the unrounded values.", "The absorption of a small sphere of it in water has no strong, clear peak between 0.5 and 5 eV, but rises to 64 μm² per μm³ by 5 eV. The sphere's plasmon needs ε₁ near −3.5 and a small ε₂.", "From 2.95 eV to 3.64 eV, ε₁ is negative for one polarisation and positive for another, and that is the widest of several such stretches. But to count as hyperbolic it has to be larger in size than ε₂ in both, and no such range is 0.05 eV wide. Within that stretch it comes nearest at 3.38 eV, where ε is −1.6 + 12i along b and 1.9 + 14i at 4° from a."]}, "run_times": {"this_property": ["r²SCAN single point with independent-particle optics (11 atoms, 264 k-points, 132-point k-mesh for the optics, 169 bands, k·p interpolation between the k-points): 58 s on 16 vCPUs (AMD EPYC)."]}}